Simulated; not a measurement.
{"formula": "GdZrF7", "space_group": "P2_1", "property": "core-level binding energy in X-ray photoemission", "of": {"line": "Gd 3d5/2"}, "method": {"name": "HSE06 without the valence electrons' spin–orbit coupling, with a core electron taken out of one atom in a supercell of 36 atoms, and the valence electrons relaxed (ΔSCF), but with at most seven electrons in that atom's 4f shell", "program": "The DFT code for the core holes, with the earlier builds' PAW data, and the DFT code for the rest", "known_error": "In our tests without moments, this calculation in HSE06 put 15 measured lines of elements past Ti too low by 0.4 to 2.8 eV. From a many-body calculation of the free atom, the DFT code estimates that HSE06 puts this level 5.1 eV (0.43%) too low, which isn't added."}, "notes": ["The spins were started in the crystal's antiferromagnetic order. The calculated moment on Gd, if it is real, would split the line into a multiplet. The hole's spin is lined up with it in the cheaper way, and only that one energy is given. Whether the hole leaves its atom in the same spin state isn't checked.", "Counted from the valence band's top, an energy tells as much of that top as of the atom's charge, and a spectrum that is counted from the Fermi level would lie higher.", "A real line of Gd is often split, since a hole can change the filling of the f shell or couple to it, and this gives only one energy for it.", "The energies are the calculation's own, with no measured line to set their scale. In the supercell, the DFT code's search for a lower state of the electrons was off. Satellites, vibrations and surfaces are left out.", "The remaining notes are on the crystal's structure and ground state.", "The gap of a halide in r²SCAN is typically 25 to 35% too narrow, by our tests.", "r²SCAN can choose the wrong magnetic order, or give one to a crystal that really has none."], "caution": "The crystal's structure or ground state is in some doubt; see the notes after the results.", "structure": {"cell": {"a": 6.127, "b": 5.801, "c": 8.302, "beta": 102.86}, "sites": [["Gd", "2a", 0.1539, 0, 0.1871], ["Zr", "2a", 0.314, 0.9913, 0.7251], ["F", "2a", 0.068, 0.2259, 0.7101], ["F", "2a", 0.0479, 0.3044, 0.0223], ["F", "2a", 0.1008, 0.722, 0.709], ["F", "2a", 0.2647, 0.9982, 0.4779], ["F", "2a", 0.3594, 0.9871, 0.9725], ["F", "2a", 0.4456, 0.2516, 0.2666], ["F", "2a", 0.4375, 0.7272, 0.2545]], "relaxed_in": "r²SCAN", "starting_structure": "a calculated one from the Materials Project"}, "values": {"binding_energy_from_the_valence_band_top_eV": 1178.74, "counted_from": "the valence band's top"}, "ground_state": {"method": "r²SCAN", "program": "dft", "energy_above_hull_meV_per_atom": 23, "magnetic_order": "antiferromagnetic", "kind_of_order_is_decided_in_this_method": false}, "notes_on_the_results": {"notes": ["The 4f shell of the atom with the hole is limited to the seven electrons of Gd³⁺, as in the final state of the main line. The hole would otherwise draw in more. The limit also keeps the empty 4f orbitals out of ordinary bonding, which may make the energy a little too high.", "The same calculation in plain r²SCAN gives 1183.64 eV. Part of that difference is the core's own, and alike in all of the element's crystals.", "The hole leaves the supercell charged. The DFT code adds 1.03 eV for its periodic images, with the electrons' permittivity of 2.4 that it gives in PBEsol.", "The remaining notes are on the crystal's structure and ground state.", "Another structure of this formula, one built by analogy in space group P2_1/c, lies 5 meV per atom below the crystal.", "The magnetic order is undecided, since the lowest states are too close to rank with confidence.", "The gap depends on the order: in r²SCAN and on the same k-points, another state, with a net moment of 7.0 μB per formula unit, has a gap that is 0.10 eV narrower."]}, "run_times": {"this_property": ["HSE06 single point (18 atoms, 18 k-points, spin-polarised): 39 s on 16 vCPUs (Intel Xeon).", "PBEsol DFPT permittivity and Born charges with their ground state (18 atoms, 36 k-points, further k-points of its own for the field's response, spin-polarised): 67 s on 16 vCPUs (Intel Xeon).", "pydefect, image-charge correction: 2 s on 4 vCPUs (AMD EPYC).", "r²SCAN single point (18 atoms, 18 k-points, spin-polarised): 27 s on 4 vCPUs (Intel Xeon).", "HSE06 ΔSCF core-level binding energy from a ground state and a core-hole run (36 atoms, 9 k-points, spin-polarised): 70 s on 16 vCPUs (Intel Xeon).", "r²SCAN ΔSCF core-level binding energy from a ground state and a core-hole run (36 atoms, 9 k-points, spin-polarised): 29 s on 16 vCPUs (Intel Xeon).", "Together these used 57 vCPU-minutes."]}}